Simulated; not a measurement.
{"formula": "Ag2MgSnTe4", "space_group": "I-4", "property": "second-order optical susceptibility", "method": {"name": "r²SCAN perturbation theory to third order, for the electrons at low frequency with the ions held, on the structure from r²SCAN+rVV10", "program": "The DFT code, with our own scripts for the figures over directions", "known_error": "The error of these figures isn't known, since our tests against measurement counted no such run."}, "notes": ["The response has local fields but no excitons, and keeps r²SCAN's own gap, which is about 0.7 eV on its k-mesh, though a mesh can miss the band edges.", "The values leave out spin–orbit coupling.", "The remaining notes are on the crystal's structure and ground state.", "r²SCAN+rVV10 puts Cu's and Ag's filled d levels too high, so such a compound's gap is typically 0.6 to 1.1 eV too narrow, and can close.", "With spin–orbit coupling a gap in r²SCAN+rVV10 is usually too narrow, so it needn't be nearer the real one than the gap without."], "caution": "Some of these results are doubtful; see the notes after them.", "values": {"powder_d_pm_per_V": null, "largest_d_with_pump_and_harmonic_polarised_alike_pm_per_V": null}, "structure": {"cell": {"a": 6.453, "c": 12.691}, "sites": [["Ag", "2a", 0, 0, 0], ["Ag", "2c", 0, 0.5, 0.25], ["Mg", "2b", 0, 0, 0.5], ["Sn", "2d", 0, 0.5, 0.75], ["Te", "8g", 0.2481, 0.2499, 0.8759]], "relaxed_in": "r²SCAN+rVV10", "starting_structure": "a calculated one from the Alexandria database"}, "ground_state": {"method": "r²SCAN+rVV10", "program": "dft", "energy_above_hull_meV_per_atom": 35, "magnetic_order": "none"}, "notes_on_the_results": {"notes": ["This run failed a check, so its figures are only in these notes, as calculated, and aren't given as values. In r²SCAN+rVV10 the least direct gap is only 0.65 eV, which is too small for us to rely on a response of third order.", "d = χ⁽²⁾/2 in pm/V, with x, y and z along a, b and c: d₁₄ = −204, d₃₁ = −22.1, and symmetry gives the rest.", "Kurtz and Perry's root mean square over orientations, as for a powder, is 173 pm/V. With the pump and its harmonic polarised alike, d reaches 236 pm/V, at θ = 55° from z and φ = 42° from x.", "The electrons' refractive index at low frequency is 3.057 for light polarised across c and 3.076 along it. Miller's ratio, the powder's d over the cube of the mean susceptibility of 8.38, is 0.294 pm/V. The run bounds its own numerical error at 0.35 pm/V in an entry of d."]}, "run_times": {"this_property": ["r²SCAN DFPT Raman tensors and χ⁽²⁾ with their ground state (8 atoms, 4×4×4 k-mesh, 7×7×7 k-mesh for the density and further k-points of its own for the field's response): 30 min on 16 vCPUs (AMD EPYC)."]}}